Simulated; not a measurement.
{"formula": "Ba2AuZn4Ga3", "space_group": "P-4m2", "property": "relaxed structure and formation energy", "method": {"name": "r²SCAN", "program": "dft", "known_error": "On alloys and other crystals with few anions or none in our tests, it missed measured formation enthalpies by 0.05 eV per atom and volumes by 1.5% on average. Its competing phases and elements may have used any of our builds. Put on one zero, their energies agreed within 0.13 meV per atom in nine of ten, but about one magnetic run in fifty ended in another state."}, "notes": ["A learned potential took the relaxation's first steps, and DFT finished it. No distortion of lower symmetry was looked for, except any that an order of spins or orbitals brings, so the crystal may be unstable against one.", "The values with spin–orbit coupling rest on a further run, with no atom moved. All the others leave it out.", "The hull is built from a list of measured and predicted phases of these elements, in the same method. Most of those were relaxed by a learned potential and then loosely by DFT, which in a few left the potential's cell as it was.", "In our tests the cohesive energies of 22 transition metals missed by 0.4 eV per atom on average, and a compound carries its elements' errors in proportion.", "The states at the Fermi level are averaged over about 0.1 eV.", "A label such as Zn1 counts that element's sites, in the structure's order.", "The formation energy is relative to bcc Ba, fcc Au, hcp Zn and α-Ga.", "Our list of phases has no other structure of this formula, so none was compared."], "values": {"formation_energy_eV_per_atom": -0.402, "energy_above_hull_meV_per_atom": 57, "cohesive_energy_eV_per_atom": 2.59, "band_gap_eV": 0.0, "states_at_fermi_level_per_eV_per_atom": 0.39, "unenhanced_sommerfeld_coefficient_mJ_per_K2_per_mol_of_atoms": 0.92, "density_g_per_cm3": 7.07, "volume_Å3_per_atom": 22.13, "magnetic_order": "none", "formation_energy_with_spin_orbit_eV_per_atom": -0.403, "band_gap_with_spin_orbit_eV": 0.0, "states_at_fermi_level_with_spin_orbit_per_eV_per_atom": 0.39, "dimensions_of_bonding": 3, "is_polar": false, "nearest_neighbours_Å": {"Au–Zn": 2.64, "Zn–Ga": 2.64, "Ba–Zn": 3.49}, "neighbours": {"Ba": "8 Zn (4 at 3.49 and 4 at 3.50 Å), 6 Ga (4 at 3.49 and 2 at 3.50 Å) and 2 Au at 3.50 Å", "Au": "4 Zn at 2.64 Å, 4 Ga at 3.24 Å and 4 Ba at 3.50 Å", "Zn1 and Zn2": "4 Ga at 2.65 Å, 4 Zn at 3.24 Å and 4 Ba at 3.49 Å", "Zn3": "2 Au at 2.64 Å, 3 Ga at 2.64 Å and 4 Ba at 3.50 Å", "Ga1": "4 Zn at 2.64 Å, 4 Au at 3.24 Å and 4 Ba at 3.50 Å", "Ga2": "5 Zn (1 at 2.64 and 4 at 2.65 Å) and 4 Ba at 3.49 Å"}, "lowest_mixture_of_other_formulas": [{"formula": "BaZn13", "space_group": "Fm-3c", "share_of_atoms": 0.431, "formation_energy_eV_per_atom": -0.216, "structure_is_from": "the Materials Project"}, {"formula": "BaAuGa", "space_group": "P2_13", "share_of_atoms": 0.3, "formation_energy_eV_per_atom": -0.738, "structure_is_from": "OQMD"}, {"formula": "BaGa4", "space_group": "I4/mmm", "share_of_atoms": 0.154, "formation_energy_eV_per_atom": -0.509, "structure_is_from": "the Materials Project"}, {"formula": "BaGa2", "space_group": "P6/mmm", "share_of_atoms": 0.115, "formation_energy_eV_per_atom": -0.577, "structure_is_from": "the Materials Project"}], "energy_above_that_mixture_meV_per_atom": 57}, "structure": {"cell": {"a": 4.578, "c": 10.559}, "sites": [["Ba", "2g", 0, 0.5, 0.2503], ["Au", "1a", 0, 0, 0], ["Zn", "1c", 0.5, 0.5, 0.5], ["Zn", "1d", 0, 0, 0.5], ["Zn", "2g", 0, 0.5, 0.8756], ["Ga", "1b", 0.5, 0.5, 0], ["Ga", "2g", 0, 0.5, 0.6256]], "relaxed_in": "r²SCAN", "before_relaxation": {"source": "a calculated one from the Alexandria database", "space_group": "P-4m2", "cell": {"a": 4.682, "c": 10.446}, "sites": [["Ba", "2g", 0, 0.5, 0.2508], ["Au", "1a", 0, 0, 0], ["Zn", "1c", 0.5, 0.5, 0.5], ["Zn", "1d", 0, 0, 0.5], ["Zn", "2g", 0, 0.5, 0.8761], ["Ga", "1b", 0.5, 0.5, 0], ["Ga", "2g", 0, 0.5, 0.6249]]}}, "notes_on_the_results": {"notes": ["No lower state came from starting with parallel or opposed spins."]}, "run_times": {"relaxation_and_ground_state": ["The learned potential PET-MAD, first guess at the structure, which DFT may not use (10 atoms): 11 s on 4 vCPUs (AMD EPYC).", "r²SCAN single point, 10 runs: from 13 s (10 atoms, 144 k-points, light settings) to 59 s (20 atoms, 72 k-points, spin-polarised, light settings) on 4 vCPUs (AMD EPYC), summing to 5.2 min.", "r²SCAN single point (20 atoms, 72 k-points, spin-polarised, light settings): 27 s on 16 vCPUs (AMD EPYC).", "r²SCAN relaxation, 2 runs (10 atoms, 4 steps): 11 s (384 k-points) and 12 s (192 k-points) on 16 vCPUs (AMD EPYC).", "r²SCAN single point with band energies (10 atoms, 196 k-points, bands at 121 k-points): 17 s on 16 vCPUs (AMD EPYC).", "r²SCAN single point with density of states (10 atoms, 147 k-points, 1,176-point k-mesh for the density of states): 12 s on 16 vCPUs (AMD EPYC).", "r²SCAN+SOC single point with density of states (10 atoms, 147 k-points, 1,176-point k-mesh for the density of states): 43 s on 16 vCPUs (AMD EPYC).", "Together these used 54 vCPU-minutes."]}}